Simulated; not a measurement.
{"formula": "La4Co3O10", "space_group": "Fmm2", "property": "electric field gradients and quadrupole couplings", "method": {"name": "r²SCAN+U (U = 2.3 eV on Co)", "program": "dft", "known_error": "In our tests on 74 crystals, none a known magnet or with a U, 83 quadrupole couplings lay typically 10% from the measured ones, but small ones can be far off, and in four salts with nearly degenerate d orbitals Fe's Mössbauer splittings were mostly 1.6 to 3 times too large."}, "notes": ["The gradients are for atoms at rest. Vzz is the tensor's principal value of largest size. A coupling is the size of eQVzz/h, for the isotope's tabulated quadrupole moment Q (Stone, IAEA, INDC(NDS)-0833, 2021). A site's number counts its element's sites in the structure's order.", "The gradients are those of the magnetic state, whose order, uneven filling of the orbitals or slight distortion can give a site a gradient or an asymmetry that the structure's symmetry forbids. Where it makes a site's atoms differ, the largest is given. An NQR line leaves out the hyperfine field of that order, which would split it.", "The remaining notes are on the crystal's structure and ground state.", "r²SCAN+U can choose the wrong magnetic order, or give one to a crystal that really has none.", "With a U, an order of the d orbitals can distort a crystal far more than it really does."], "caution": "The crystal's structure or ground state is in some doubt; see the notes after the results.", "structure": {"cell": {"a": 5.406, "b": 28.366, "c": 5.425}, "sites": [["La", "8c", 0, 0.066, 0], ["La", "8c", 0, 0.1989, 0.0137], ["Co", "4a", 0, 0, 0.5032], ["Co", "8c", 0, 0.1386, 0.5064], ["O", "8c", 0, 0.0665, 0.5028], ["O", "8c", 0, 0.2176, 0.5023], ["O", "8d", 0.2492, 0, 0.754], ["O", "16e", 0.2478, 0.1394, 0.759]], "relaxed_in": "r²SCAN+U (U = 2.3 eV on Co)", "starting_structure": "a calculated one from the Materials Project"}, "values": {"sites": {"La1": {"Vzz_1e21_V_per_m2": 3.23, "asymmetry": 0.23, "isotope": "139La", "quadrupole_coupling_size_MHz": 16.1, "highest_NQR_line_MHz": 3.43}, "La2": {"Vzz_1e21_V_per_m2": -16.1, "asymmetry": 0.04, "isotope": "139La", "quadrupole_coupling_size_MHz": 80.0, "highest_NQR_line_MHz": 17.1}, "Co1": {"Vzz_1e21_V_per_m2": -7.77, "asymmetry": 0.02, "Vzz_axis": "along b (towards a neighbouring O)", "isotope": "59Co", "quadrupole_coupling_size_MHz": 78.9, "highest_NQR_line_MHz": 16.9}, "Co2": {"Vzz_1e21_V_per_m2": 10.8, "asymmetry": 0.68, "Vzz_axis": "at 53° to its shortest bond (to O)", "isotope": "59Co", "quadrupole_coupling_size_MHz": 110, "highest_NQR_line_MHz": 22.4}, "O1": {"Vzz_1e21_V_per_m2": 6.98, "asymmetry": 0.07, "isotope": "17O", "quadrupole_coupling_size_MHz": 4.32, "highest_NQR_line_MHz": 1.3}, "O2": {"Vzz_1e21_V_per_m2": -0.73, "asymmetry": 0.27, "isotope": "17O", "quadrupole_coupling_size_MHz": 0.45, "highest_NQR_line_MHz": 0.133}, "O3": {"Vzz_1e21_V_per_m2": 8.67, "asymmetry": 0.16, "isotope": "17O", "quadrupole_coupling_size_MHz": 5.37, "highest_NQR_line_MHz": 1.6}, "O4": {"Vzz_1e21_V_per_m2": 7.06, "asymmetry": 0.3, "isotope": "17O", "quadrupole_coupling_size_MHz": 4.37, "highest_NQR_line_MHz": 1.29}}}, "ground_state": {"method": "r²SCAN+U", "program": "dft", "energy_above_hull_meV_per_atom": 24, "magnetic_order": "ferromagnetic"}, "notes_on_the_results": {"notes": ["By Löwdin's projections, Co1's d orbitals hold 7.23 electrons, and dxy + dx²−y² − (dxz + dyz)/2 − dz² is −0.18, with z along the axis of Vzz; Co2's d orbitals hold 7.18 electrons, and dxy + dx²−y² − (dxz + dyz)/2 − dz² is +0.41, with z along the axis of Vzz. These counts move charge from anions to cations, so they compare only between sites with like neighbours, and to about 0.03 electron. A positive imbalance makes Vzz more positive, but uneven p orbitals, which aren't counted, often outweigh it.", "At La1, La2, O1, O2, O3 and O4, a coarser mesh of k-points may change the gradient by up to a quarter, or by 0.04 × 10²¹ V/m² where it is small.", "The remaining notes are on the crystal's structure and ground state.", "The crystal's relaxation began in space group I4/mmm with 17 atoms in the primitive cell, and didn't keep that symmetry.", "Another structure of this formula, one from the Materials Project in space group P2_1/c, lies 14 meV per atom below the crystal.", "The electrons with a U may settle in several states, and this is the lowest that a search found in this cell.", "The crystal comes out as a metal with its U, which suits insulators: a U favours moments, and an order of charges or orbitals that would open a gap can be missed."]}, "run_times": {"this_property": ["r²SCAN+U single point with electric field gradients, 2 runs (17 atoms, spin-polarised): 4.4 min (486 k-points) and 8.8 min (960 k-points) on 16 vCPUs (Intel Xeon).", "r²SCAN+U single point (17 atoms, 486 k-points, spin-polarised): 4.9 min on 16 vCPUs (Intel Xeon).", "Together these used 4.8 vCPU-hours."]}}